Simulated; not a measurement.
{"formula": "VRh6Pd", "space_group": "P4/mmm", "property": "orbital make-up of the electronic states", "method": {"name": "r²SCAN, with Löwdin's projections of the states", "program": "our DFT code", "known_error": "In our tests on 61 crystals, our DFT code and VASP agreed within 0.05 eV on a centre and 1 point on a share nine times in ten, but another choice of orbitals often changes a share by 10 to 60% of itself, and typically moves a centre by 0.1 eV, or by 0.3 for an early metal's d and 0.7 for a metal's p."}, "notes": ["Our DFT code projects the states on free atoms' orbitals, made orthogonal by Löwdin's method, and our own script averages over energy, so counts and shares are approximate.", "A shell's centre is the mean energy of the middle 80% of its filled states, over all its element's atoms, and its marks are the means around their 10% and 90% points. Its count includes its share of the bonds, so a formally empty shell has one too.", "Energies are from the Fermi level, and states are counted down to −12 eV, or −17 for V 3d. A shell may have gaps between its marks, so its centre is a mean and needn't be a level. Weight in a distant band can pull a mark far out, and the centre too.", "Densities of states are of both spins, and are converged to about 5%, except beside narrow peaks and in dips. Those at the Fermi level are averaged over about 0.1 eV, so beside a steep edge they take in its tail.", "The rest of the states lies in shells that aren't named, such as most elements' outer s, or in no orbital, as between the atoms. Most metals' empty p shells aren't projected on, so their neighbours' counts and shares take in part of that weight."], "values": {"filled_shells": {"V 3d": {"electrons_per_atom": 3.7, "centre_eV": -2.41, "lower_mark_eV": -5.1, "upper_mark_eV": -0.6}, "Rh 4d": {"electrons_per_atom": 8.2, "centre_eV": -2.97, "lower_mark_eV": -5.3, "upper_mark_eV": -0.7}, "Pd 4d": {"electrons_per_atom": 9.2, "centre_eV": -3.3, "lower_mark_eV": -5.3, "upper_mark_eV": -0.8}}, "states_at_the_fermi_level_per_eV_per_atom": 0.95, "mean_states_per_eV_per_atom_in_ranges_from_the_fermi_level": {"−1.5 to 0 eV": 1.31, "−0.3 to 0 eV": 1.05, "0 to 0.3 eV": 0.92, "0 to 1.5 eV": 1.04}, "shares_at_the_fermi_level_percent": {"Rh 4d": 72, "Pd 4d": 10, "V 3d": 9, "the rest": 9}, "states_at_the_fermi_level_per_eV_per_atom_of_its_element": {"V 3d": 0.65, "Rh 4d": 0.92, "Pd 4d": 0.76}}, "structure": {"cell": {"a": 3.802, "c": 7.597}, "sites": [["V", "1a", 0, 0, 0], ["Rh", "1c", 0.5, 0.5, 0], ["Rh", "1d", 0.5, 0.5, 0.5], ["Rh", "4i", 0, 0.5, 0.2403], ["Pd", "1b", 0, 0, 0.5]], "relaxed_in": "r²SCAN", "starting_structure": "a calculated one from the Alexandria database"}, "ground_state": {"method": "r²SCAN", "program": "our DFT code", "energy_above_hull_meV_per_atom": 27, "magnetic_order": "none"}, "notes_on_the_results": {"notes": ["Within 1.5 eV of the Fermi level the density of states, per eV and atom and averaged over about 0.1 eV, is highest (1.54) at −1.15 eV. Within 1.5 eV of the Fermi level it is lowest (0.90) at +0.40 eV."]}, "run_times": {"this_property": ["Our DFT code, r²SCAN single point with density of states (8 atoms, 405 k-points, 2,601-point k-mesh for the density of states): 47 s on 4 vCPUs (AMD EPYC)."]}}